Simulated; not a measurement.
{"formula": "MnAu3", "space_group": "I4/mmm", "property": "Mössbauer parameters", "of": {"nucleus": "197Au"}, "method": {"name": "r²SCAN", "program": "dft", "known_error": "Those of linear gold(I) were 11 to 38% too small, and those of square-planar gold(III) up to 1.9 mm/s off, most of all where the measured one is near zero. These runs use the DFT code's usual PAW data, as the ground state did."}, "notes": ["The hyperfine field rests on the calculated magnetic order, leaves out its orbital and dipolar parts, which can be as large, and isn't given as a value. It has hardly been tested at this nucleus, and may be several times off.", "Spin–orbit coupling is left out, which can move the gradients at and beside Au. In our tests it moved some heavy elements' by next to nothing, and Bi's in Bi₂Se₃ by over half.", "The gradients are those of the magnetic state, whose order, uneven filling of the orbitals or slight distortion can give a site a gradient or an asymmetry that the structure's symmetry forbids.", "Where the asymmetry is near 1, the signs and Vzz's axis say little.", "The remaining notes are on the crystal's structure and ground state.", "r²SCAN can give a metal moments that are too large, or that the real one lacks, and can choose the wrong order."], "caution": "Some of these results are doubtful; see the notes after them.", "values": {"sites": {"Au1": {"isomer_shift_mm_per_s": null, "quadrupole_splitting_mm_per_s": -0.63, "Vzz_1e21_V_per_m2": -5.35, "asymmetry": 0.81, "Vzz_axis": "at right angles to c", "contact_hyperfine_field_T": null}, "Au2": {"isomer_shift_mm_per_s": null, "quadrupole_splitting_mm_per_s": null, "contact_hyperfine_field_T": null}, "Au3": {"isomer_shift_mm_per_s": null, "quadrupole_splitting_mm_per_s": -0.64, "Vzz_1e21_V_per_m2": -6.05, "asymmetry": 0, "Vzz_axis": "along c", "contact_hyperfine_field_T": null}}}, "structure": {"cell": {"a": 4.094, "c": 16.212}, "sites": [["Mn", "4e", 0, 0, 0.1271], ["Au", "4c", 0, 0.5, 0], ["Au", "4d", 0, 0.5, 0.25], ["Au", "4e", 0, 0, 0.3764]], "relaxed_in": "r²SCAN", "starting_structure": "a calculated one from the Alexandria database"}, "ground_state": {"method": "r²SCAN", "program": "dft", "energy_above_hull_meV_per_atom": 20, "magnetic_order": "antiferromagnetic"}, "notes_on_the_results": {"notes": ["The parameters are for atoms at rest. Velocities are for the γ ray of 77.3 keV. The splitting has the sign of eQVzz, for the ground level's tabulated quadrupole moment Q of +547 mb (Stone, IAEA, INDC(NDS)-0833, 2021). A site's number counts its element's sites in the structure's order.", "At Au1 the isomer shift comes out as +1.11 mm/s.", "At Au1 the calculation gives a contact hyperfine field of zero.", "At Au2 the isomer shift comes out as +1.01 mm/s.", "At Au2 the calculation gives a quadrupole splitting of −0.01 mm/s, from Vzz = −0.090 along c and η = 0 (a coarser mesh of k-points changes it by 0.04 mm/s), with Vzz in 10²¹ V/m². The mesh changes the quadrupole splitting by more than its size, so it isn't given as a value.", "At Au2 the calculation gives a contact hyperfine field of size 108.0 T.", "At Au3 the isomer shift comes out as +0.83 mm/s.", "At Au3 the calculation gives a contact hyperfine field of size 80.7 T.", "By Löwdin's projections in the DFT code, Au1's d orbitals hold 9.74 electrons, and dxy + dx²−y² − (dxz + dyz)/2 − dz² is 0.00, with z along the axis of Vzz; Au2's d orbitals hold 9.74 electrons, and dxy + dx²−y² − (dxz + dyz)/2 − dz² is 0.00, with z along the axis of Vzz; Au3's d orbitals hold 9.75 electrons, and dxy + dx²−y² − (dxz + dyz)/2 − dz² is 0.00, with z along the axis of Vzz. These counts move charge from anions to cations, so they compare only between sites with like neighbours, and to about 0.03 electron. A positive imbalance makes Vzz more positive, but uneven p orbitals, which aren't counted, often outweigh it.", "The isomer shift is against a source in Pt, from the density at the nucleus by a straight line that is fitted to the measured shifts of 12 sites. It misses those by nearly a fifth of their range, so the shift isn't given as a value.", "The remaining notes are on the crystal's structure and ground state.", "Another structure of this formula, one from OQMD in space group Pmmn, lies 10 meV per atom below the crystal."]}, "run_times": {"this_property": ["r²SCAN single point with electric field gradients (16 atoms, 676 k-points, spin-polarised): 72 s on 16 vCPUs (Intel Xeon).", "r²SCAN single point with electric field gradients on a coarser k-mesh as a check (16 atoms, 324 k-points, spin-polarised): 3.8 min on 4 vCPUs (Intel Xeon).", "r²SCAN single point (16 atoms, 324 k-points, spin-polarised): 16 s on 16 vCPUs (AMD EPYC).", "Together these used 39 vCPU-minutes."]}}